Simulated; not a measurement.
{"formula": "Sr2GaVO6", "space_group": "Fm-3m", "property": "band gap under pressure", "method": {"name": "r²SCAN, from cells of slightly less and more volume with the shape and atoms relaxed, at 0 K", "program": "dft", "known_error": "In our tests of r²SCAN on nine mostly stiff crystals without moments, the gap's dE/d ln V was on average 1.0 eV from the measured one and its dE/dP 7 meV per GPa, though a soft crystal's error per GPa can be many times that."}, "notes": ["The remaining notes are on the crystal's structure and ground state.", "The gap in r²SCAN is typically 20 to 30% too narrow, by our tests."], "structure": {"cell": {"a": 7.692}, "sites": [["Sr", "8c", 0.25, 0.25, 0.25], ["Ga", "4a", 0, 0, 0], ["V", "4b", 0.5, 0.5, 0.5], ["O", "24e", 0.2562, 0, 0]], "relaxed_in": "r²SCAN", "starting_structure": "a calculated one from the Open Quantum Materials Database"}, "values": {"gap_slope_with_pressure_meV_per_GPa": 11.1, "gap_slope_with_log_volume_eV": -2.05, "least_direct_gap_slope_with_log_volume_eV": -2.21, "hydrostatic_bulk_modulus_GPa": 185}, "ground_state": {"method": "r²SCAN", "program": "dft", "energy_above_hull_meV_per_atom": 94, "band_gap_eV": 1.72, "magnetic_order": "none"}, "notes_on_the_results": {"notes": ["With 2% less and more volume (steps of 0.02 in ln V), and the shape and atoms relaxed, the pressure changes by +3.86 and −3.53 GPa, which is a bulk modulus of 185 GPa.", "The r²SCAN gap changes by +42 meV when squeezed and by −40 meV when stretched, so dE/d ln V is −2.05 eV and dE/dP is 11.1 meV per GPa.", "The least direct gap changes by +45 meV when squeezed and by −43 meV when stretched, so its dE/d ln V is −2.21 eV and its dE/dP is 12.0 meV per GPa."]}, "run_times": {"this_property": ["r²SCAN relaxation in a fixed cell, 3 runs (10 atoms, 7×7×7 k-mesh): from 8 s (1 step) to 11 s (3 steps) on 4 vCPUs (Intel Xeon), summing to 30 s.", "r²SCAN single point with band energies, 3 runs (10 atoms, 5×5×5 k-mesh, bands at 21 k-points): 7 s each on 4 vCPUs (Intel Xeon), summing to 21 s.", "Together these used 3.4 vCPU-minutes."]}}